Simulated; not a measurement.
{"formula": "Sr6TeSe5", "space_group": "C2/m", "property": "band gap under pressure", "method": {"name": "r²SCAN+rVV10, from cells of slightly less and more volume with the shape and atoms relaxed, at 0 K", "program": "dft", "known_error": "In our tests of r²SCAN on nine mostly stiff crystals without moments, the gap's dE/d ln V was on average 1.0 eV from the measured one and its dE/dP 7 meV per GPa, though a soft crystal's error per GPa can be many times that."}, "notes": ["The slopes leave out spin–orbit coupling, which can change them.", "The remaining notes are on the crystal's structure and ground state.", "The gap in r²SCAN+rVV10 is typically 20 to 30% too narrow, by our tests.", "With spin–orbit coupling a gap in r²SCAN+rVV10 is usually too narrow, so it needn't be nearer the real one than the gap without."], "values": {"gap_slope_with_pressure_meV_per_GPa": -50.9, "gap_slope_with_log_volume_eV": 2.27, "least_direct_gap_slope_with_log_volume_eV": 1.8, "hydrostatic_bulk_modulus_GPa": 44.6}, "structure": {"cell": {"a": 7.737, "b": 13.398, "c": 7.733, "beta": 109.5}, "sites": [["Sr", "4i", 0.2582, 0, 0.7443], ["Sr", "8j", 0.2432, 0.3281, 0.7456], ["Te", "2a", 0, 0, 0], ["Se", "2d", 0, 0.5, 0.5], ["Se", "4g", 0, 0.3333, 0], ["Se", "4h", 0, 0.1649, 0.5]], "relaxed_in": "r²SCAN+rVV10", "starting_structure": "a calculated one from the Alexandria database"}, "ground_state": {"method": "r²SCAN+rVV10", "program": "dft", "energy_above_hull_meV_per_atom": 13, "band_gap_eV": 2.44, "band_gap_with_spin_orbit_eV": 2.28, "magnetic_order": "none"}, "notes_on_the_results": {"notes": ["With 2% less and more volume (steps of 0.02 in ln V), and the shape and atoms relaxed, the pressure changes by +0.93 and −0.85 GPa, which is a bulk modulus of 44.6 GPa. Each 1% of volume changes a by 0.33%, b by 0.34% and c by 0.33%, and the angles too.", "The r²SCAN+rVV10 gap changes by −47 meV when squeezed and by +44 meV when stretched, so dE/d ln V is 2.27 eV and dE/dP is −50.9 meV per GPa.", "The least direct gap changes by −37 meV when squeezed and by +35 meV when stretched, so its dE/d ln V is 1.80 eV and its dE/dP is −40.4 meV per GPa."]}, "run_times": {"this_property": ["r²SCAN+rVV10 relaxation in a fixed cell, 7 runs (12 atoms, 5×5×5 k-mesh): from 10 s (1 step) to 22 s (3 steps) on 16 vCPUs (AMD EPYC), summing to 1.9 min.", "r²SCAN+rVV10 single point with band energies, 3 runs (12 atoms, 3×3×3 k-mesh): from 10 s to 12 s (both of those: bands at 44 k-points) on 16 vCPUs (AMD EPYC), summing to 33 s.", "Together these used 39 vCPU-minutes."]}}